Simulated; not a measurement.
{"material": "Fd-3m LaNi₂(110) on Pm-3m NiAl(110)", "family": "joints between two conductors", "design": {"substrate": "NiAl", "film": "LaNi2", "fit": 1}, "method": "One abrupt interface between two stoichiometric slabs in vacuum, at 0 K, with the film strained to the substrate. Each crystal was relaxed beforehand in r²SCAN+rVV10 in VASP. The learned potential PET-MAD ranked its faces and endings, and with D3 chose the arrangement, and but for a ferromagnet set the film's thinning and inner displacements and each slab's far face, which DFT holds as they are. r²SCAN+rVV10 in our DFT code (PAW, 480 eV, dipole correction) relaxed up to 6 Å on each side of the interface, and the same atoms of each slab alone, for up to three pairs of endings. The values are those of the pair with the highest work of separation less what its two cuts cost in the potential.", "check_against_measurements": {"summary": "The works were compared with published values for 30 pairs. The 6 pairs of solid elements, whose values rest on estimated surface energies, were 0.27 J/m² off (root mean square), but the 24 of a metal on a carbide, nitride or boride, mostly measured as liquid drops and then raised by 28% (the median by which the solid metals' calculated surface energies exceed their liquids' measured surface tensions), were 1.3 J/m² too high on average, and their differences hardly beat predicting none (1.15 against 1.26 J/m²). The work functions of 41 faces, nearly all of elements, were 0.31 eV off, and 0.11 eV too low on average. Works between other compounds, and the distance, are unchecked. About a fifth of the library was added after this comparison: most of its magnets, ordered alloys and semimetals, every crystal of over 24 atoms, and those with Pr, Nd or a noble gas.", "properties": {"work of separation": {"bar": "missed, with an error in a change of 1.18 J/m², against a bar of 0.45 and 1.44 for predicting no change", "least_change_taken_as_resolved": "1.45 J/m²"}, "contact potential": {"bar": "missed, with an error in a change of 0.41 eV, against a bar of 0.30 and 0.82 for predicting no change", "least_change_taken_as_resolved": "0.45 eV"}}}, "known_limit": "Where a line on other endings gives only their values, their warnings weren't printed. Such an ending may have a field, charge in its bands, next to no gap or rearranged atoms, as about half of those in a test of junctions did.", "warnings": ["Nothing tests whether the two crystals would react, or whether this interface could be grown. Other faces, endings or oxygen contents can give very different values."], "substrate": {"formula": "NiAl", "space_group": "Pm-3m", "lattice_lengths_A": [2.857, 2.857, 2.857], "face": "(110)", "cells_in_the_ending": 1, "outer_planes_before_relaxing": "NiAl, NiAl at 2.0 Å", "bare_work_function_eV": 4.92}, "film": {"formula": "LaNi2", "space_group": "Fd-3m", "lattice_lengths_A": [7.277, 7.277, 7.277], "face": "(110)", "cells_in_the_ending": 1, "outer_planes_before_relaxing": "Ni₂, La₂Ni₂ at 1.3 Å, Ni₂ at 2.6 Å", "bare_work_function_eV": 2.7}, "fit": "1 cell of LaNi₂(110) on 3 of NiAl(110), with [1-10] along [1-11], in 34.6 Å² and 66 atoms; the film is strained by −3.8% and −3.8% in the plane and +5.2% along its normal", "values": {"work_of_separation_J_per_m2": 3.08, "shortest_distance_across_A": 2.35, "contact_potential_eV": -2.22}, "standard_errors": {}, "definitions": {"work_of_separation_J_per_m2": "The energy to part the interface into two relaxed slabs, with the film still strained.", "shortest_distance_across_A": "The shortest distance between an atom of the substrate and one of the film.", "contact_potential_eV": "The film's work function less the substrate's, on the bare faces that join."}, "search": ["the learned potential PET-MAD, with D3's dispersion, relaxed 32 placings of 2 pairs of endings, and has a work of separation of 3.20 J/m² for this one", "NiAl ends, before relaxing and in one cell of its face, in NiAl, NiAl at 2.0 Å", "LaNi₂ ends, before relaxing and in one cell of its face, in Ni₂, La₂Ni₂ at 1.3 Å, Ni₂ at 2.6 Å"], "other_endings": ["in the same DFT with LaNi₂ ending in La₂Ni₂, Ni₂ at 1.3 Å, La₂Ni₂ at 2.6 Å, which ranks 0.39 J/m² behind: contact potential −2.16 eV and work of separation 2.72 J/m²"], "bonding": "shortest distance across 2.35 Å (Ni–Al, the film's atom first); contacts within 1.17 times their covalent radii and 0.7 Å of both atoms' shortest: Ni–Al 11.5 per nm² at 2.35–2.49 Å, Ni–Ni 5.8 per nm² at 2.60–2.61 Å, La–Ni 5.8 per nm² at 2.82 Å", "structure": {"cell_A": [[2.857, 4.041, 0.0], [-5.714, 4.041, 0.0], [0.0, 0.0, 38.4]], "symbols": "Ni Al Ni Al Ni Al Ni Al Ni Al Ni Al Ni Al Ni Al Ni Al Ni Al Ni Al Ni Al Ni Al Ni Al Ni Al Ni Al Ni Al Ni Al La La Ni Ni Ni Ni La La Ni Ni Ni Ni La La Ni Ni Ni Ni La La Ni Ni Ni Ni La La Ni Ni Ni Ni", "substrate_atoms": 36, "positions_from_the_learned_potential_A": [[-2.86, 6.06, 7.18], [-1.43, 4.04, 7.04], [-2.86, 4.04, 9.16], [-1.43, 6.06, 9.1], [-2.86, 6.06, 11.13], [-1.43, 4.04, 11.14], [-2.85, 4.05, 13.14], [-1.42, 6.06, 13.14], [-2.86, 6.06, 15.12], [-1.4, 4.04, 15.19], [-2.89, 3.98, 17.04], [-1.47, 6.06, 17.15], [0.0, 2.02, 7.18], [-4.29, 4.04, 7.04], [2.86, 4.04, 9.16], [1.43, 2.02, 9.1], [0.0, 2.02, 11.13], [-4.29, 4.04, 11.14], [2.85, 4.04, 13.14], [1.42, 2.02, 13.14], [-0.02, 2.03, 15.15], [-4.29, 4.04, 15.1], [0.04, 0.06, 17.05], [-4.24, 6.06, 17.15], [-2.86, 2.02, 7.18], [1.43, 4.04, 7.04], [-0.0, 4.04, 9.16], [-1.43, 2.02, 9.1], [0.0, 6.06, 11.13], [1.43, 4.04, 11.14], [0.0, 4.04, 13.17], [-1.43, 2.02, 13.14], [-2.84, 2.01, 15.15], [1.4, 4.05, 15.19], [-0.0, 4.03, 17.28], [-1.43, 2.02, 17.34], [-2.58, 4.35, 31.33], [2.55, 3.75, 31.36], [-1.44, 2.01, 30.72], [-0.01, 4.03, 30.72], [-0.85, 6.15, 29.77], [0.84, 1.92, 29.77], [1.52, 4.47, 28.3], [-1.52, 3.6, 28.29], [-2.86, 6.05, 28.43], [-4.29, 4.04, 28.43], [0.72, 2.01, 26.96], [-0.73, 6.07, 26.96], [-2.82, 4.51, 25.64], [-2.91, 7.61, 25.64], [-1.44, 2.02, 25.64], [-0.0, 4.04, 25.64], [-0.72, 6.05, 24.31], [0.7, 2.01, 24.31], [1.53, 4.44, 22.93], [-1.56, 3.62, 22.93], [-2.87, 6.05, 22.91], [-4.3, 4.03, 22.91], [0.82, 1.93, 21.59], [-0.84, 6.13, 21.6], [-2.67, 4.42, 19.8], [-3.06, 7.68, 19.81], [-1.44, 2.01, 20.72], [-0.01, 4.03, 20.58], [-0.27, 5.85, 19.12], [0.25, 2.21, 19.12]], "relaxed_positions_A": [[-2.86, 6.06, 7.18], [-1.43, 4.04, 7.04], [-2.86, 4.04, 9.16], [-1.43, 6.06, 9.1], [-2.86, 6.06, 11.13], [-1.43, 4.04, 11.14], [-2.85, 4.05, 13.15], [-1.42, 6.06, 13.16], [-2.86, 6.06, 15.15], [-1.41, 4.04, 15.21], [-2.9, 3.98, 17.08], [-1.48, 6.05, 17.18], [0.0, 2.02, 7.18], [-4.29, 4.04, 7.04], [2.86, 4.04, 9.16], [1.43, 2.02, 9.1], [0.0, 2.02, 11.13], [-4.29, 4.04, 11.14], [2.84, 4.03, 13.16], [1.42, 2.02, 13.16], [-0.02, 2.02, 15.18], [-4.29, 4.04, 15.13], [0.04, 0.06, 17.09], [-4.24, 6.07, 17.18], [-2.86, 2.02, 7.18], [1.43, 4.04, 7.04], [-0.0, 4.04, 9.16], [-1.43, 2.02, 9.1], [0.0, 6.06, 11.13], [1.43, 4.04, 11.14], [-0.0, 4.04, 13.17], [-1.43, 2.02, 13.16], [-2.84, 2.02, 15.18], [1.4, 4.04, 15.21], [-0.0, 4.04, 17.28], [-1.43, 2.02, 17.33], [-2.58, 4.34, 31.44], [2.55, 3.74, 31.47], [-1.44, 2.01, 30.83], [-0.01, 4.03, 30.83], [-0.85, 6.14, 29.88], [0.84, 1.92, 29.89], [1.52, 4.47, 28.41], [-1.53, 3.59, 28.41], [-2.86, 6.05, 28.55], [-4.29, 4.03, 28.55], [0.72, 2.0, 27.07], [-0.73, 6.06, 27.08], [-2.82, 4.51, 25.75], [-2.91, 7.6, 25.76], [-1.44, 2.01, 25.75], [-0.0, 4.03, 25.75], [-0.73, 6.06, 24.41], [0.71, 2.0, 24.41], [1.56, 4.43, 23.02], [-1.57, 3.63, 23.02], [-2.86, 6.05, 23.0], [-4.29, 4.03, 23.0], [0.83, 1.93, 21.67], [-0.84, 6.13, 21.66], [-2.67, 4.41, 19.86], [-3.06, 7.69, 19.86], [-1.43, 2.01, 20.8], [-0.01, 4.03, 20.66], [-0.23, 5.82, 19.16], [0.22, 2.25, 19.16]], "largest_force_eV_per_A": 0.02}, "run_times": ["structure search with the learned potential PET-MAD and D3 (66 atoms): 208 s on 16 vCPUs (AMD EPYC).", "r²SCAN+rVV10 relaxation of a slab in our DFT code, 3 runs (36 to 66 atoms): 26 to 119 s each on 16 vCPUs (AMD EPYC).", "r²SCAN+rVV10 single point of a slab in our DFT code, 3 runs (36 to 66 atoms): 27 to 236 s each on 16 vCPUs (AMD EPYC, Intel Xeon).", "r²SCAN+rVV10 relaxation of a slab in our DFT code, 2 runs (30 atoms): 157 to 220 s each on 16 vCPUs (AMD EPYC, Intel Xeon).", "r²SCAN+rVV10 single point of a slab in our DFT code, 2 runs (30 atoms): 217 to 383 s each on 16 vCPUs (Intel Xeon)."]}